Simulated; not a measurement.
{"formula": "C12H8Cl2O9Pb2S2", "space_group": "P-1", "property": "effective masses", "method": {"name": "r²SCAN+rVV10 without spin–orbit coupling or phonons, as the bare bands' conductivity masses, averaged over each edge's carriers at 300 K", "program": "The DFT code and BoltzTraP2 26.3.1"}, "notes": ["A carrier's mass is the harmonic mean over directions.", "The distance to the next band is the least at one k-point, among the states within 0.1 eV of the edge.", "Spin–orbit coupling on its heavy atoms can change the masses markedly.", "Coordinates of k are in the reciprocal axes of the conventional cell.", "The remaining notes are on the crystal's structure and ground state.", "The gap in r²SCAN+rVV10 is typically 20 to 30% too narrow, by our tests.", "With spin–orbit coupling a gap in r²SCAN+rVV10 is usually too narrow, so it needn't be nearer the real one than the gap without."], "caution": "Some of these results are doubtful; see the notes after them.", "values": {"electron_mass_mₑ": 4.7, "electron_masses_by_direction_mₑ": {"at 10° from the normal to the ab plane": 2.7, "at 11° from b": 4.3, "at 9° from the normal to the bc plane": 27}, "electron_mass_within_layers_mₑ": 7.2, "electron_density_of_states_mass_mₑ": 5.7, "effective_density_of_conduction_states_at_300_K_per_cm3": 3.4e+20, "conduction_bottom_at": "zone-boundary point k = (0.5, 0, 0)", "distance_to_the_next_conduction_band_eV": 0.0, "hole_mass_mₑ": 4.2, "hole_masses_by_direction_mₑ": {"at 10° from [101]": 1.9, "at 23° from b": 8.3, "at 20° from the normal to the bc plane": 17}, "hole_mass_within_layers_mₑ": 7.2, "hole_density_of_states_mass_mₑ": 4.4, "effective_density_of_valence_states_at_300_K_per_cm3": 2.3e+20, "valence_top_at": "zone-boundary point k = (0.5, 0, 0)", "distance_to_the_next_valence_band_eV": 0.07}, "structure": {"cell": {"a": 7.096, "b": 10.47, "c": 12.307, "alpha": 93.69, "beta": 89.66, "gamma": 110.59}, "sites": [["Pb", "2i", 0.1793, 0.4002, 0.4603], ["Pb", "2i", 0.1998, 0.9329, 0.4284], ["H", "2i", 0.0975, 0.6672, 0.2128], ["H", "2i", 0.0766, 0.4003, 0.9659], ["H", "2i", 0.127, 0.2624, 0.0797], ["H", "2i", 0.2224, 0.2577, 0.269], ["H", "2i", 0.3909, 0.5985, 0.2841], ["H", "2i", 0.3986, 0.0946, 0.8853], ["H", "2i", 0.4942, 0.4909, 0.2745], ["H", "2i", 0.4934, 0.763, 0.8386], ["C", "2i", 0.0301, 0.1849, 0.1295], ["C", "2i", 0.0327, 0.426, 0.7981], ["C", "2i", 0.0351, 0.9162, 0.6947], ["C", "2i", 0.0828, 0.1831, 0.2374], ["C", "2i", 0.0989, 0.5063, 0.709], ["C", "2i", 0.13, 0.4642, 0.8984], ["C", "2i", 0.1442, 0.9142, 0.9142], ["C", "2i", 0.2079, 0.0166, 0.7433], ["C", "2i", 0.2641, 0.0161, 0.8514], ["C", "2i", 0.2694, 0.6271, 0.7264], ["C", "2i", 0.2948, 0.5857, 0.9133], ["C", "2i", 0.3654, 0.6685, 0.8279], ["O", "2i", 0.0163, 0.0839, 0.4096], ["O", "2i", 0.0071, 0.469, 0.6122], ["O", "2i", 0.2236, 0.2225, 0.6324], ["O", "2i", 0.2118, 0.7542, 0.5619], ["O", "2i", 0.3664, 0.501, 0.2903], ["O", "2i", 0.4121, 0.0782, 0.5667], ["O", "2i", 0.4333, 0.6237, 0.5394], ["O", "2i", 0.4575, 0.1616, 0.347], ["O", "2i", 0.4681, 0.7712, 0.2732], ["S", "2i", 0.3521, 0.1477, 0.6635], ["S", "2i", 0.3728, 0.7198, 0.6134], ["Cl", "2i", 0.2114, 0.9122, 0.0496], ["Cl", "2i", 0.4131, 0.6332, 0.0398]], "relaxed_in": "r²SCAN+rVV10", "starting_structure": "a measured one from the Crystallography Open Database"}, "ground_state": {"method": "r²SCAN+rVV10", "program": "dft", "energy_above_hull_meV_per_atom": 245, "magnetic_order": "none"}, "notes_on_the_results": {"notes": ["The remaining notes are on the crystal's structure and ground state.", "Its volume ends 5% smaller than in the measured structure from which it began. The calculation leaves out thermal and zero-point expansion.", "The ground state's band edges weren't searched for again with spin–orbit coupling, so its gap with that may be too wide."], "on_the_method": {"known_error": "We have no test on bands as narrow as its electrons' and holes', whose masses depend strongly on the functional, and whose real carriers often hop as small polarons."}}, "run_times": {"this_property": ["r²SCAN+rVV10 single point with band energies, 6 runs (70 atoms, 12 k-points): from 24 s (bands at 14 k-points) to 3.4 min (bands at 320 k-points) on 16 vCPUs (Intel Xeon), summing to 10 min.", "BoltzTraP2, band interpolation and Boltzmann transport (70 atoms, 9 bands, 566 irreducible k-points): 18 s on 4 vCPUs (Intel Xeon).", "Together these used 2.8 vCPU-hours."]}}